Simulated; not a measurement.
{"formula": "ZrTiNi2", "space_group": "P2_1/m", "property": "plasma frequency and Fermi velocity", "method": {"name": "r²SCAN", "program": "The DFT code and BoltzTraP2 26.3.1", "known_error": "In our tests on 28 metals, its plasma frequencies missed the measured ones by 13% in the median and were mostly too high, most of all in the magnets Fe and FeSn, at 1.7 and 2.6 times the measured."}, "notes": ["BoltzTraP2 interpolated the bands from 3473 irreducible k-points. The sums over the Fermi surface are at 300 K, without spin–orbit coupling. The plasma frequency is Drude's, unscreened. All electrons are taken to have one mean free path λ, which isn't calculated. Correlations that make electrons heavier are left out."], "caution": "The crystal's structure or ground state is in some doubt; see the notes after the results.", "structure": {"cell": {"a": 5.166, "b": 3.996, "c": 6.258, "beta": 111.38}, "sites": [["Zr", "2e", 0.2184, 0.25, 0.4172], ["Ti", "2e", 0.2232, 0.25, 0.9231], ["Ni", "2e", 0.6621, 0.25, 0.2706], ["Ni", "2e", 0.6744, 0.25, 0.827]], "relaxed_in": "r²SCAN", "starting_structure": "a calculated one from the Alexandria database"}, "values": {"plasma_frequency_eV": 3.0, "rms_fermi_velocity_1e5_m_per_s": 2.93, "resistivity_times_mean_free_path_1e-16_ohm_m2": 17.6, "lowest_plasma_frequency_eV": 2.79, "highest_plasma_frequency_eV": 3.29, "resistivity_times_mean_free_path_along_best_axis_1e-16_ohm_m2": 14.8, "resistivity_times_mean_free_path_along_worst_axis_1e-16_ohm_m2": 21.0}, "ground_state": {"method": "r²SCAN", "program": "dft", "energy_above_hull_meV_per_atom": 5, "magnetic_order": "none"}, "notes_on_the_results": {"notes": ["The plasma frequency is 3.29 eV at 5° from c, 2.89 at 5° from the normal to the bc plane and 2.79 along b, with a root mean square of 3.00. On their own k-mesh, these sums have 0.60 states per eV and atom at the Fermi level.", "The resistivity times λ is 14.8 × 10⁻¹⁶ Ω m² at 5° from [10−1], 18.1 at 17° from [101] and 21.0 along b, with a harmonic mean of 17.6.", "The remaining notes are on the crystal's structure and ground state.", "Learned potentials relaxed some other structures of this formula and put them higher, and DFT didn't calculate them, so one may still be lower."]}, "run_times": {"this_property": ["r²SCAN single point with band energies, 9 runs (8 atoms, 350 k-points): from 10 s (bands at 180 k-points) to 22 s (bands at 1,248 k-points) on 16 vCPUs (AMD EPYC), summing to 2.4 min.", "BoltzTraP2, band interpolation and Boltzmann transport, 3 runs (8 atoms, 7 bands): from 3 s (180 irreducible k-points) to 9 s (1,248 irreducible k-points) on 4 vCPUs (AMD EPYC), summing to 17 s.", "BoltzTraP2, band interpolation and Boltzmann transport (8 atoms, 7 bands, 3,473 irreducible k-points): 49 s on 32 vCPUs (AMD EPYC).", "Together these used 65 vCPU-minutes."]}}